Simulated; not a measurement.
{"formula": "GaAsO4", "space_group": "P3_121", "property": "formation and cohesive energy", "units": {"formation energy": "eV per atom", "cohesive energy": "eV per atom"}, "notes": ["The measured volume is a single paper's, mostly at room temperature, and other papers' can differ from it by 1 or 2%.", "These energies are for 0 K, without zero-point motion, and without spin–orbit coupling unless their method names it.", "The starting structure is a measured one from the Crystallography Open Database, with 18 atoms in the primitive cell.", "A method without structure_from relaxed the crystal itself. Its time sums all of its runs on this crystal, with any search of magnetic orders. A method with structure_from starts from that ground state, whose runs its time leaves out, and so does one with relaxed_again_from, which then relaxes the crystal by its own method. Runs on elements and free atoms, which many crystals share, are mostly left out too. Machines differ, so like runs' times can differ severalfold. K-points are counted before symmetry."], "calculated": {"the local density approximation": [{"method": "LDA", "program": "our DFT code", "notes": ["Its PAW files were made for PBE, and in tests two programs' LDA formation energies typically differed by 0.01 eV per atom, and by 0.02 in oxides."], "values": {"formation energy": -1.744}, "volume_above_measured_percent": -4.4, "vCPU_hours": 0.071, "longest_run": "Our DFT code, LDA single point with band energies (18 atoms, 50 k-points, bands at 52 k-points): 16 s on 4 vCPUs (AMD EPYC)"}], "GGAs": [{"method": "BLYP", "program": "our DFT code", "values": {"formation energy": -1.461}, "volume_above_measured_percent": 12.0, "vCPU_hours": 0.1, "longest_run": "Our DFT code, BLYP single point with band energies (18 atoms, 50 k-points, bands at 52 k-points): 32 s on 4 vCPUs (Intel Xeon)"}, {"method": "PBE", "program": "our DFT code", "values": {"formation energy": -1.47}, "volume_above_measured_percent": 7.4, "vCPU_hours": 0.071, "longest_run": "Our DFT code, PBE single point with band energies (18 atoms, 50 k-points, bands at 52 k-points): 16 s on 4 vCPUs (AMD EPYC)"}, {"method": "PBEsol", "program": "our DFT code", "values": {"formation energy": -1.53}, "volume_above_measured_percent": 1.5, "vCPU_hours": 0.092, "longest_run": "Our DFT code, PBEsol single point (18 atoms, 243 k-points): 23 s on 4 vCPUs (Intel Xeon)"}, {"method": "revPBE", "program": "our DFT code", "values": {"formation energy": -1.349}, "volume_above_measured_percent": 12.2, "vCPU_hours": 0.071, "longest_run": "Our DFT code, revPBE single point with band energies (18 atoms, 50 k-points, bands at 52 k-points): 19 s on 4 vCPUs (AMD EPYC)"}, {"method": "RPBE", "program": "our DFT code", "values": {"formation energy": -1.35}, "volume_above_measured_percent": 13.3, "vCPU_hours": 0.071, "longest_run": "Our DFT code, RPBE single point with band energies (18 atoms, 50 k-points, bands at 52 k-points): 18 s on 4 vCPUs (AMD EPYC)"}], "GGAs with dispersion forces": [{"method": "BEEF-vdW", "program": "VASP 6.6.1", "values": {"formation energy": -1.474}, "volume_above_measured_percent": 7.9}, {"method": "optB86b-vdW", "program": "VASP 6.6.1", "values": {"formation energy": -1.572}, "volume_above_measured_percent": 0.3}, {"method": "optB88-vdW", "program": "VASP 6.6.1", "values": {"formation energy": -1.592}, "volume_above_measured_percent": 1.0}, {"method": "PBE+D3", "program": "our DFT code", "values": {"formation energy": -1.49}, "volume_above_measured_percent": 1.9, "vCPU_hours": 0.071, "longest_run": "Our DFT code, PBE+D3 single point with band energies (18 atoms, 50 k-points, bands at 52 k-points): 15 s on 4 vCPUs (AMD EPYC)"}, {"method": "rev-vdW-DF2", "program": "VASP 6.6.1", "values": {"formation energy": -1.551}, "volume_above_measured_percent": 1.2}, {"method": "revPBE+D3", "program": "our DFT code", "values": {"formation energy": -1.395}, "volume_above_measured_percent": 1.0, "vCPU_hours": 0.082, "longest_run": "Our DFT code, revPBE+D3 relaxation (18 atoms, 50 k-points, 7 steps): 20 s on 4 vCPUs (Intel Xeon)"}, {"method": "rVV10", "program": "VASP 6.6.1", "values": {"formation energy": -1.517}, "volume_above_measured_percent": 1.8}, {"method": "vdW-DF-cx", "program": "VASP 6.6.1", "values": {"formation energy": -1.537}, "volume_above_measured_percent": 0.1}, {"method": "vdW-DF2", "program": "VASP 6.6.1", "values": {"formation energy": -1.496}, "volume_above_measured_percent": 8.2}, {"method": "vdW-DF3-opt2", "program": "VASP 6.6.1", "values": {"formation energy": -1.579}, "volume_above_measured_percent": 0.3}], "meta-GGAs": [{"method": "LAK", "program": "VASP 6.6.1", "values": {"formation energy": -1.713}, "volume_above_measured_percent": 1.6}, {"method": "MS2", "program": "VASP 6.6.1", "values": {"formation energy": -1.588}, "volume_above_measured_percent": 1.0}, {"method": "revTPSS", "program": "VASP 6.6.1", "notes": ["In our tests this functional took one or more elements, which it isn't run on, to energies that seem too low by over 0.1 eV per atom. A compound could do the same."], "values": {"formation energy": -1.478}, "volume_above_measured_percent": 4.7}, {"method": "r²SCAN", "program": "our DFT code", "values": {"formation energy": -1.65, "cohesive energy": 4.5}, "volume_above_measured_percent": 0.9, "vCPU_hours": 0.17, "longest_run": "Our DFT code, r²SCAN single point with band energies (18 atoms, 50 k-points, bands at 52 k-points): 47 s on 4 vCPUs (Intel Xeon Platinum 8259CL)", "notes_on_the_results": {"notes": ["Its formation energy is from α-Ga (space group Cmce), black As (space group Cmce, not its usual form) and O₂ molecules."]}}, {"method": "r²SCAN", "program": "VASP 6.6.1", "values": {"formation energy": -1.627, "cohesive energy": 4.45}, "volume_above_measured_percent": 1.0, "notes_on_the_results": {"notes": ["Its formation energy is from α-Ga (space group Cmce), black As (space group Cmce, not its usual form) and O₂ molecules."]}}, {"method": "r²SCAN+D3", "program": "our DFT code", "values": {"formation energy": -1.668}, "volume_above_measured_percent": -1.4, "vCPU_hours": 0.16, "longest_run": "Our DFT code, r²SCAN+D3 single point (18 atoms, 243 k-points): 31 s on 4 vCPUs (Intel Xeon)"}, {"method": "r²SCAN+D4", "program": "our DFT code", "values": {"formation energy": -1.683}, "volume_above_measured_percent": -1.6, "vCPU_hours": 0.099, "longest_run": "Our DFT code, r²SCAN+D4 relaxation (18 atoms, 50 k-points, 7 steps): 15 s on 4 vCPUs (AMD EPYC)"}, {"method": "r²SCAN+rVV10", "program": "our DFT code", "values": {"formation energy": -1.686, "cohesive energy": 4.6}, "volume_above_measured_percent": -2.4, "vCPU_hours": 0.18, "longest_run": "Our DFT code, r²SCAN+rVV10 single point (18 atoms, 50 k-points, spin-polarised): 30 s on 4 vCPUs (Intel Xeon)"}, {"method": "SCAN", "program": "VASP 6.6.1", "values": {"formation energy": -1.62}, "volume_above_measured_percent": -0.2}], "hybrid functionals": [{"method": "B3LYP", "program": "our DFT code", "values": {"formation energy": -1.602}, "volume_above_measured_percent": 8.7, "vCPU_hours": 0.53, "longest_run": "Our DFT code, B3LYP relaxation (18 atoms, 36 k-points, 6 steps): 59 s on 16 vCPUs (Intel Xeon)"}, {"method": "HSE06", "program": "our DFT code", "values": {"formation energy": -1.579}, "volume_above_measured_percent": 5.0, "vCPU_hours": 0.65, "longest_run": "Our DFT code, HSE06 single point with band energies (18 atoms, 36 k-points, bands at 1 k-point): 58 s on 16 vCPUs (AMD EPYC)"}, {"method": "HSE06+D3", "program": "our DFT code", "values": {"formation energy": -1.589}, "volume_above_measured_percent": -0.7, "vCPU_hours": 0.42, "longest_run": "Our DFT code, HSE06+D3 relaxation (18 atoms, 36 k-points, 6 steps): 35 s on 16 vCPUs (AMD EPYC)"}, {"method": "HSEsol", "program": "our DFT code", "values": {"formation energy": -1.636}, "volume_above_measured_percent": 0.9, "vCPU_hours": 1.2, "longest_run": "Our DFT code, HSEsol relaxation (18 atoms, 36 k-points, 6 steps): 3.1 min on 16 vCPUs (AMD EPYC)"}, {"method": "PBE0", "program": "our DFT code", "values": {"formation energy": -1.585}, "volume_above_measured_percent": 4.8, "vCPU_hours": 0.53, "longest_run": "Our DFT code, r²SCAN single point (18 atoms, 243 k-points): 46 s on 4 vCPUs (Intel Xeon Platinum 8259CL)"}, {"method": "r²SCAN0", "program": "our DFT code", "values": {"formation energy": -1.701}, "volume_above_measured_percent": 0.7, "vCPU_hours": 0.55, "longest_run": "Our DFT code, r²SCAN single point (18 atoms, 243 k-points): 46 s on 4 vCPUs (Intel Xeon Platinum 8259CL)"}, {"method": "r²SCANh", "program": "our DFT code", "values": {"formation energy": -1.67}, "volume_above_measured_percent": 0.7, "vCPU_hours": 0.44, "longest_run": "Our DFT code, r²SCAN single point (18 atoms, 243 k-points): 46 s on 4 vCPUs (Intel Xeon Platinum 8259CL)"}]}, "without_a_value": [{"methods": ["AM05 in VASP"], "why": "It ran, and gave no value of this that we count. Its report says: Elemental O couldn't be calculated in AM05, so there is no formation energy."}, {"methods": ["OFR2 in VASP"], "why": "Our set-up doesn't run it."}]}